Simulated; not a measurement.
{"material": "amorphous SiO₂/largely crystalline HfO₂ with an oxide layer of 75% La and 25% Tc", "family": "dipole layers between amorphous silica and largely crystalline hafnia", "design": {"dopant": "La", "codopant": "Tc", "share": 25}, "added_cations_1e14_per_cm2": {"La": 5.44, "Tc": 1.81}, "method": "Learned potentials made this structure. NEP89 quenched the two films, and PET-MAD relaxed them, and then, with every mass set to 25 u, melted the middle of the stack at 5000 K, held it at 3200 K for 4.5 ps, cooled it to 1400 K in 9 ps and then to 100 K, and relaxed it. r²SCAN at 500 eV (PAW, Γ point, dipole correction) then relaxed it for up to 12 steps, towards 0.12 eV/Å. Atoms tagged 0 stayed where the potentials put them, and those tagged 2 moved as one body. The undoped stacks' and crystalline oxides' values were calculated beforehand in the DFT code, with the same PAW files. A threshold shift is the vacuum step of a blank, which is the same stack with a layer of HfO₂, less this stack's. In trials with Tc alone, no chain of bonds joined the silica to the hafnia in 8 of 11 cells. The shift of such a cell is that of two separate faces with the oxide between them, and not of a bonded gate stack.", "check_against_measurements": "This method missed its check: for six elements, differences between mean shifts were 0.32 V off, where 0.25 was allowed and predicting no change gives 0.44. That supports a large change's direction, and not its size. The other quantities are unchecked. No measured shift was compared for Tc.", "limits": "There is no silicon channel, gate metal or fixed charge, and the layer was put at the interface by hand. The potentials have no explicit long-range electrostatics. PET-MAD's energies favour large dipoles more than r²SCAN's do, so it probably exaggerates differences between layers. The slab's free faces can set its gap. The melt's height is fixed by an assumed volume for each oxide, which the added thickness mostly repeats.", "note": "This is one small glass. Its step scatters from glass to glass by 0.6 to 1.2 V, depending on the layer, so only the mean of many is a prediction. A state's shares are as the DFT code divides it among the atoms, and another division would give other shares.", "zero_of_the_shifts": "The blank only adds HfO₂ to HfO₂, which should shift nothing, yet its vacuum step lies 0.26 ± 0.05 V from that of the stack with no layer, for an unknown cause. So the zero of these shifts is unsure by about that much, and those from the blank were mostly more negative than the measured ones.", "threshold_shift_of_all_cells_V": {"mean": -0.511, "standard_error": 0.071, "cells": 113, "mean_from_the_stack_with_no_layer": -0.247}, "r2SCAN": {"vacuum_step_hafnia_less_silica_eV": -1.235, "slab_gap_eV": 1.536, "highest_filled_state_shares": {"O": 0.95, "Si": 0.0, "Hf": 0.04, "La": 0.0, "Tc": 0.0}, "lowest_empty_state_shares": {"O": 0.46, "Si": 0.0, "Hf": 0.02, "La": 0.02, "Tc": 0.51}, "threshold_shift_V": -0.445, "largest_force_left_eV_per_angstrom": 0.094, "dopants": {"La": {"effective_coordination_number": 5.2, "oxygen_bond_angstrom": 2.42, "share_of_its_oxygens_on_Si": 0.22, "share_of_its_oxygens_on_Hf": 0.59}, "Tc": {"effective_coordination_number": 4.13, "oxygen_bond_angstrom": 1.77, "share_of_its_oxygens_on_Si": 0.2, "share_of_its_oxygens_on_Hf": 0.2}}, "Si_O_Si_bridges": 44, "oxygens_on_one_Si": 8, "O_O_bonds": 0}, "structure_from_the_learned_potentials": {"cell_angstrom": [10.5, 10.5, 31.0], "elements": "O O Si O O Si O Si Si O O O Si O O O O O O O O O O Si O O O O O Si Si O Si Si O O O O Si O O O O Si Si O Si Si Si O O Si Si O Si O O O Si O O O Si O Si O O Si O O O Si O O Hf O O O Hf O Hf O O O O O O Hf O O Hf O O O O O Hf O Hf O Hf O Hf O Hf Hf O Hf Hf Hf O Hf O O Hf O O Hf O Hf O Hf O O O O O O O O Hf Hf O Hf O O O O Hf O Hf O O O O O O O O La Tc O O La O O O O O Tc La La O La La O O O", "tags": "101110010000011110111100011001100101111000100010100000101101001000011010121221211211122112111121122211222212222121212122112212211112111222211212111111111111111111111111", "positions_angstrom": [[4.634, 7.453, 12.095], [4.267, 9.809, 9.088], [2.219, 1.53, 12.031], [3.012, 1.395, 20.988], [0.889, 2.47, 12.227], [1.011, 0.326, 7.041], [6.202, 9.382, 7.168], [7.369, 0.107, 12.277], [4.406, 6.244, 7.51], [1.91, 1.123, 5.94], [3.037, 5.492, 7.9], [6.726, 3.792, 5.48], [10.164, 8.204, 6.928], [1.299, 6.616, 9.99], [8.16, 0.43, 13.603], [10.49, 8.735, 12.686], [8.802, 3.258, 11.861], [7.624, 4.59, 7.898], [2.052, 9.158, 10.728], [6.1, 9.602, 12.674], [3.528, 2.279, 12.667], [2.643, 1.12, 10.5], [8.337, 10.475, 8.158], [10.288, 6.881, 9.47], [7.386, 8.302, 9.207], [2.04, 4.041, 9.688], [8.269, 9.744, 11.195], [5.408, 3.419, 7.762], [9.9, 5.67, 8.464], [1.492, 9.13, 12.294], [6.006, 7.974, 12.746], [10.489, 1.35, 7.746], [3.357, 1.663, 6.466], [1.678, 5.234, 10.721], [8.288, 2.269, 6.827], [0.268, 4.847, 11.388], [2.82, 5.548, 11.822], [7.217, 7.434, 11.787], [8.042, 8.252, 10.66], [9.252, 4.658, 5.976], [2.946, 2.609, 7.747], [0.332, 9.541, 6.315], [1.918, 0.132, 12.84], [2.288, 4.052, 8.076], [7.985, 3.82, 6.508], [8.599, 2.178, 9.462], [7.756, 2.674, 10.762], [4.647, 9.438, 7.547], [2.735, 10.205, 9.666], [0.233, 6.815, 6.293], [1.908, 10.267, 8.265], [6.268, 4.406, 8.751], [8.918, 1.454, 8.065], [4.84, 5.424, 6.144], [3.976, 2.675, 14.181], [10.433, 8.205, 8.542], [2.293, 7.921, 13.064], [6.656, 3.781, 10.202], [7.622, 9.087, 7.822], [9.302, 7.226, 10.671], [4.16, 0.255, 6.694], [5.475, 5.844, 8.718], [10.285, 3.688, 12.421], [4.175, 7.852, 7.3], [10.364, 5.351, 6.932], [8.543, 8.26, 6.769], [1.026, 4.237, 7.074], [3.361, 6.749, 12.784], [3.684, 6.126, 14.238], [4.233, 2.712, 5.55], [6.931, 1.454, 11.455], [5.255, 3.833, 6.165], [4.176, 5.097, 16.669], [6.742, 0.659, 25.46], [4.743, 2.401, 20.998], [6.745, 4.158, 25.469], [1.491, 0.657, 25.46], [5.382, 0.571, 21.846], [2.786, 9.399, 25.091], [5.414, 7.748, 21.894], [1.85, 5.675, 21.439], [9.512, 2.406, 23.7], [7.439, 5.216, 15.845], [5.13, 3.759, 14.318], [8.865, 8.496, 15.513], [9.183, 7.658, 25.512], [6.79, 5.905, 23.508], [1.634, 7.797, 19.041], [6.696, 0.494, 17.11], [6.787, 9.408, 23.502], [1.347, 2.49, 21.357], [3.65, 8.469, 18.502], [0.783, 5.948, 19.78], [5.54, 5.976, 19.497], [6.791, 2.415, 23.506], [4.096, 1.286, 15.091], [9.06, 3.851, 19.658], [1.539, 5.903, 23.508], [2.789, 2.402, 25.094], [6.743, 7.66, 25.461], [6.709, 9.364, 21.337], [5.49, 4.17, 21.823], [8.038, 9.405, 25.086], [4.259, 9.401, 23.7], [0.125, 0.656, 23.986], [8.039, 2.404, 25.09], [8.299, 5.13, 21.09], [8.039, 5.905, 25.093], [2.787, 5.9, 25.095], [0.124, 7.655, 23.987], [3.932, 7.652, 25.518], [4.373, 6.611, 18.038], [3.937, 4.151, 25.52], [2.416, 1.728, 17.44], [5.373, 7.653, 23.99], [0.288, 3.656, 16.496], [4.261, 5.903, 23.707], [10.203, 0.053, 19.881], [1.49, 7.652, 25.463], [0.128, 4.156, 23.99], [2.626, 10.061, 15.981], [9.471, 6.838, 20.489], [9.183, 0.653, 25.511], [9.51, 9.407, 23.695], [1.593, 9.82, 19.568], [3.931, 0.647, 25.513], [1.541, 2.412, 23.507], [9.829, 5.897, 15.895], [0.33, 4.219, 21.852], [6.087, 9.771, 19.488], [5.517, 5.58, 15.238], [5.378, 4.155, 23.994], [2.866, 3.958, 21.051], [7.278, 0.926, 19.011], [7.595, 2.671, 19.954], [4.264, 2.405, 23.707], [1.537, 9.403, 23.504], [9.187, 4.154, 25.514], [5.373, 0.653, 23.988], [0.481, 0.625, 21.791], [6.41, 5.927, 21.274], [1.494, 4.155, 25.468], [2.23, 6.623, 17.547], [9.511, 5.905, 23.704], [5.716, 7.212, 16.756], [10.246, 4.518, 13.819], [8.531, 3.504, 17.596], [10.041, 8.376, 19.209], [8.908, 5.752, 18.762], [2.926, 9.628, 21.513], [9.15, 4.117, 16.056], [2.527, 3.043, 14.931], [2.731, 7.354, 20.693], [4.53, 10.438, 17.741], [5.223, 1.799, 19.215], [9.154, 0.539, 18.247], [7.708, 7.671, 20.885], [8.314, 10.462, 20.702], [8.604, 2.899, 15.015], [2.234, 1.234, 15.826], [9.242, 7.156, 13.722], [1.88, 5.258, 15.733], [0.588, 1.172, 15.353], [8.054, 7.197, 17.242], [8.651, 0.316, 15.748], [6.36, 7.169, 14.097], [0.255, 7.417, 21.901], [0.033, 2.337, 19.824]]}, "structure_after_r2SCAN": {"cell_angstrom": [10.5, 10.5, 31.0], "elements": "O O Si O O Si O Si Si O O O Si O O O O O O O O O O Si O O O O O Si Si O Si Si O O O O Si O O O O Si Si O Si Si Si O O Si Si O Si O O O Si O O O Si O Si O O Si O O O Si O O Hf O O O Hf O Hf O O O O O O Hf O O Hf O O O O O Hf O Hf O Hf O Hf O Hf Hf O Hf Hf Hf O Hf O O Hf O O Hf O Hf O Hf O O O O O O O O Hf Hf O Hf O O O O Hf O Hf O O O O O O O O La Tc O O La O O O O O Tc La La O La La O O O", "tags": "101110010000011110111100011001100101111000100010100000101101001000011010121221211211122112111121122211222212222121212122112212211112111222211212111111111111111111111111", "positions_angstrom": [[4.596, 7.198, 11.924], [4.267, 9.809, 9.088], [2.18, 1.457, 12.028], [2.881, 1.108, 20.874], [0.848, 2.397, 12.224], [1.011, 0.326, 7.041], [6.202, 9.382, 7.168], [7.16, 0.022, 12.188], [4.406, 6.244, 7.51], [1.91, 1.123, 5.94], [3.037, 5.492, 7.9], [6.726, 3.792, 5.48], [10.164, 8.204, 6.928], [1.266, 6.569, 10.041], [7.787, 0.348, 13.592], [10.506, 8.609, 12.658], [8.709, 3.103, 11.896], [7.624, 4.59, 7.898], [2.052, 9.109, 10.704], [5.894, 9.468, 12.43], [3.496, 2.17, 12.676], [2.602, 1.084, 10.494], [8.337, 10.475, 8.158], [10.288, 6.881, 9.47], [7.386, 8.302, 9.207], [2.008, 4.005, 9.673], [8.223, 9.68, 11.245], [5.408, 3.419, 7.762], [9.9, 5.67, 8.464], [1.491, 9.048, 12.27], [5.903, 7.844, 12.613], [10.489, 1.35, 7.746], [3.357, 1.663, 6.466], [1.566, 5.143, 10.724], [8.288, 2.269, 6.827], [0.129, 4.716, 11.306], [2.644, 5.397, 11.9], [7.177, 7.332, 11.727], [8.023, 8.204, 10.66], [9.252, 4.658, 5.976], [2.946, 2.609, 7.747], [0.332, 9.541, 6.315], [1.874, 0.059, 12.832], [2.288, 4.052, 8.076], [7.985, 3.82, 6.508], [8.599, 2.178, 9.462], [7.686, 2.601, 10.736], [4.647, 9.438, 7.547], [2.73, 10.177, 9.664], [0.233, 6.815, 6.293], [1.908, 10.267, 8.265], [6.268, 4.406, 8.751], [8.918, 1.454, 8.065], [4.84, 5.424, 6.144], [3.953, 2.513, 14.201], [10.433, 8.205, 8.542], [2.354, 7.874, 13.03], [6.638, 3.765, 10.198], [7.622, 9.087, 7.822], [9.29, 7.202, 10.66], [4.16, 0.255, 6.694], [5.475, 5.844, 8.718], [10.198, 3.574, 12.382], [4.175, 7.852, 7.3], [10.364, 5.351, 6.932], [8.543, 8.26, 6.769], [1.026, 4.237, 7.074], [3.322, 6.626, 12.724], [3.692, 6.019, 14.172], [4.233, 2.712, 5.55], [6.804, 1.361, 11.314], [5.255, 3.833, 6.165], [4.14, 4.947, 16.567], [6.654, 0.394, 25.348], [4.591, 2.152, 20.931], [6.657, 3.894, 25.358], [1.403, 0.392, 25.349], [5.276, 0.314, 21.739], [2.698, 9.134, 24.98], [5.309, 7.482, 21.784], [1.766, 5.408, 21.331], [9.424, 2.142, 23.589], [7.524, 5.14, 15.531], [5.107, 3.596, 14.34], [8.816, 8.444, 15.461], [9.095, 7.394, 25.401], [6.702, 5.64, 23.397], [1.511, 7.529, 18.927], [6.551, 0.278, 17.044], [6.699, 9.144, 23.391], [1.231, 2.222, 21.25], [3.532, 8.261, 18.354], [0.687, 5.679, 19.676], [5.416, 5.714, 19.435], [6.703, 2.15, 23.395], [4.021, 1.123, 15.1], [8.982, 3.612, 19.491], [1.451, 5.638, 23.397], [2.701, 2.138, 24.982], [6.655, 7.395, 25.35], [6.586, 9.088, 21.23], [5.4, 3.907, 21.721], [7.95, 9.14, 24.975], [4.171, 9.136, 23.589], [0.037, 0.392, 23.875], [7.951, 2.14, 24.979], [8.214, 4.854, 20.946], [7.951, 5.641, 24.982], [2.699, 5.636, 24.984], [0.036, 7.391, 23.876], [3.844, 7.388, 25.407], [4.32, 6.411, 17.965], [3.849, 3.886, 25.409], [2.265, 1.55, 17.385], [5.285, 7.388, 23.879], [0.222, 3.558, 16.34], [4.173, 5.638, 23.596], [10.078, -0.165, 19.776], [1.402, 7.388, 25.352], [0.04, 3.891, 23.879], [2.456, 9.923, 15.864], [9.369, 6.56, 20.405], [9.095, 0.388, 25.4], [9.422, 9.142, 23.583], [1.442, 9.536, 19.476], [3.843, 0.383, 25.402], [1.453, 2.148, 23.395], [9.854, 5.857, 15.806], [0.242, 3.963, 21.727], [5.934, 9.507, 19.401], [5.475, 5.48, 15.162], [5.29, 3.89, 23.883], [2.778, 3.677, 20.972], [7.133, 0.664, 18.942], [7.518, 2.45, 19.747], [4.175, 2.141, 23.595], [1.449, 9.139, 23.393], [9.098, 3.889, 25.402], [5.284, 0.388, 23.877], [0.343, 0.379, 21.681], [6.32, 5.656, 21.179], [1.406, 3.891, 25.357], [2.153, 6.389, 17.445], [9.423, 5.641, 23.593], [5.749, 6.963, 16.733], [10.169, 4.425, 13.77], [8.449, 3.349, 17.372], [9.895, 8.072, 19.06], [8.825, 5.509, 18.636], [2.831, 9.34, 21.401], [9.092, 4.003, 15.859], [2.465, 2.877, 14.915], [2.654, 7.07, 20.545], [4.369, 10.267, 17.637], [5.104, 1.551, 19.16], [9.012, 0.296, 18.138], [7.611, 7.402, 20.78], [8.196, 10.188, 20.585], [8.568, 2.748, 14.83], [2.093, 1.1, 15.756], [9.149, 7.071, 13.707], [1.815, 5.15, 15.598], [0.446, 1.074, 15.298], [8.124, 7.127, 17.213], [8.485, 0.272, 15.676], [6.234, 7.132, 14.018], [0.192, 7.158, 21.778], [-0.065, 2.06, 19.687]]}, "run_times": ["melt and quench of 2 cells with the learned potential PET-MAD, 64 runs (168 atoms): 2,134 to 11,784 s each on 4 vCPUs (AMD EPYC, Intel Xeon).", "r²SCAN relaxation, 128 runs (168 atoms): 155 to 1,141 s each on 16 vCPUs (AMD EPYC, Intel Xeon).", "HSE06 single point, 4 runs (168 atoms): 984 to 2,833 s each on 16 vCPUs (AMD EPYC, Intel Xeon)."]}